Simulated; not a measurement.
{"formula": "TiV2Al2", "space_group": "P4/mbm", "property": "orbital make-up of the electronic states", "method": {"name": "r²SCAN, with Löwdin's projections of the states", "program": "our DFT code", "known_error": "In our tests on 61 crystals, our DFT code and VASP agreed within 0.05 eV on a centre and 1 point on a share nine times in ten, but another choice of orbitals often changes a share by 10 to 60% of itself, and typically moves a centre by 0.1 eV, or by 0.3 for an early metal's d and 0.7 for a metal's p."}, "notes": ["Our DFT code projects the states on free atoms' orbitals, made orthogonal by Löwdin's method, and our own script averages over energy, so counts and shares are approximate.", "A shell's centre is the mean energy of the middle 80% of its filled states, over all its element's atoms, and its marks are the means around their 10% and 90% points. Its count includes its share of the bonds, so a formally empty shell has one too.", "Energies are from the Fermi level, and states are counted down to −17 eV. A shell may have gaps between its marks, so its centre is a mean and needn't be a level. Weight in a distant band can pull a mark far out, and the centre too.", "Densities of states are of both spins, and are converged to about 5%, except beside narrow peaks and in dips. Those at the Fermi level are averaged over about 0.1 eV, so beside a steep edge they take in its tail.", "The rest of the states lies in shells that aren't named, such as most elements' outer s, or in no orbital, as between the atoms. Most metals' empty p shells aren't projected on, so their neighbours' counts and shares take in part of that weight.", "The remaining notes are on the crystal's structure and ground state.", "r²SCAN can give a metal moments that are too large, or that the real one lacks, and can choose the wrong order."], "caution": "The crystal's structure or ground state is in some doubt; see the notes after the results.", "values": {"filled_shells": {"Ti 3d": {"electrons_per_atom": 2.8, "centre_eV": -1.23, "lower_mark_eV": -3.3, "upper_mark_eV": -0.3}, "V 3d": {"electrons_per_atom": 4.0, "centre_eV": -1.31, "lower_mark_eV": -3.3, "upper_mark_eV": -0.4}, "Al 3p": {"electrons_per_atom": 2.5, "centre_eV": -2.72, "lower_mark_eV": -5.9, "upper_mark_eV": -1.0}}, "states_at_the_fermi_level_per_eV_per_atom": 0.6, "mean_states_per_eV_per_atom_in_ranges_from_the_fermi_level": {"−1.5 to 0 eV": 1.15, "−0.3 to 0 eV": 0.66, "0 to 0.3 eV": 0.49, "0 to 1.5 eV": 0.79}, "shares_at_the_fermi_level_percent": {"V 3d": 60, "Ti 3d": 27, "Al 3p": 7, "the rest": 5}, "states_at_the_fermi_level_per_eV_per_atom_of_its_element": {"Ti 3d": 0.83, "V 3d": 0.9, "Al 3p": 0.11}}, "structure": {"cell": {"a": 6.923, "c": 3.214}, "sites": [["Ti", "2a", 0, 0, 0], ["V", "4h", 0.1719, 0.6719, 0.5], ["Al", "4g", 0.3721, 0.8721, 0]], "relaxed_in": "r²SCAN", "starting_structure": "a calculated one from the Alexandria database"}, "ground_state": {"method": "r²SCAN", "program": "our DFT code", "energy_above_hull_meV_per_atom": 174, "magnetic_order": "antiferromagnetic"}, "notes_on_the_results": {"notes": ["Within 1.5 eV of the Fermi level the density of states, per eV and atom and averaged over about 0.1 eV, is highest (1.59) at −0.75 eV. It stays above half of that from −1.88 to −0.28 eV, which reaches beyond those 1.5 eV. Within 1.5 eV of the Fermi level it is lowest (0.37) at +0.35 eV.", "The remaining notes are on the crystal's structure and ground state.", "In its magnetic order, a distortion shifts atoms by up to 0.02 Å, which is averaged out in the structure that is given."]}, "run_times": {"this_property": ["Our DFT code, r²SCAN single point with density of states (20 atoms, 176 k-points, 980-point k-mesh for the density of states, spin-polarised): 31 s on 16 vCPUs (AMD EPYC)."]}}